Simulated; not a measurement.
{"formula": "AlSiP", "space_group": "R3m", "property": "Raman spectrum", "method": {"name": "harmonic modes at Γ, from force constants, Born charges and Raman tensors by perturbation theory in r²SCAN, with Placzek's formula for a powder's areas at 532 nm and 300 K, off resonance", "program": "The DFT code, with our own scripts for the modes, their symmetries and their areas", "known_error": "In our tests on 40 insulators, half of 110 measured Raman lines were met within 1.4%, and nine in ten within 7%; the line of largest area was the one that is measured strongest in 8 of 10 crystals (whose spectra we took from memory), and no efficiency was set against a measured one."}, "notes": ["Strongest means of largest area. Widths aren't calculated, and a narrow line may stand taller.", "Only a few kinds of bond are examined in naming a mode's motion, so it may also stretch others.", "Polar modes are given at their transverse frequencies, with only the Raman area that is scattered within about 15 cm⁻¹ of those. Their longitudinal and oblique waves scatter at other frequencies, and are left out of the lines, the total and the shares.", "Stability away from Γ wasn't calculated.", "The remaining notes are on the crystal's structure and ground state.", "The gap in r²SCAN is typically 20 to 30% too narrow, by our tests."], "caution": "Some of these results are doubtful; see the notes after them.", "structure": {"cell": {"a": 3.856, "c": 28.693}, "sites": [["Al", "3a", 0, 0, 0], ["Al", "3a", 0, 0, 0.4445], ["Si", "3a", 0, 0, 0.2194], ["Si", "3a", 0, 0, 0.9133], ["P", "3a", 0, 0, 0.1397], ["P", "3a", 0, 0, 0.3623]], "relaxed_in": "r²SCAN", "starting_structure": "a calculated one from the Alexandria database"}, "values": {"lines_allowed_by_symmetry": 10, "strongest_line_cm-1": 499, "strongest_line_percent_of_area": 31, "strongest_line_efficiency_1e-9_per_cm_per_sr": 480, "total_efficiency_1e-9_per_cm_per_sr": 1600, "lines": [{"frequency_cm-1": 98, "symmetry": "E", "area_percent_of_strongest": "<1", "kinetic_energy_and_motion": "P 49%, Al 42%"}, {"frequency_cm-1": 107, "symmetry": "E", "area_percent_of_strongest": 67, "kinetic_energy_and_motion": "Si 57%, Al 22%, P 21%"}, {"frequency_cm-1": 274, "symmetry": "A1", "area_percent_of_strongest": "<1", "kinetic_energy_and_motion": "P 51%, Si 33%, Al 16%"}, {"frequency_cm-1": 296, "symmetry": "A1", "area_percent_of_strongest": 14, "kinetic_energy_and_motion": "Al 48%, Si 29%, P 23%"}, {"frequency_cm-1": 418, "symmetry": "E", "area_percent_of_strongest": 7, "kinetic_energy_and_motion": "Al 53%, P 47%; stretches Al–P"}, {"frequency_cm-1": 437, "symmetry": "E", "area_percent_of_strongest": 6, "kinetic_energy_and_motion": "Al 51%, P 47%; stretches Al–P"}, {"frequency_cm-1": 441, "symmetry": "A1", "area_percent_of_strongest": 25, "kinetic_energy_and_motion": "Al 46%, Si 28%, P 26%"}, {"frequency_cm-1": 450, "symmetry": "A1", "area_percent_of_strongest": 25, "kinetic_energy_and_motion": "Al 52%, P 39%; stretches Al–P"}, {"frequency_cm-1": 476, "symmetry": "A1", "area_percent_of_strongest": 77, "kinetic_energy_and_motion": "Si 68%, P 25%; stretches Si–P"}, {"frequency_cm-1": 499, "symmetry": "E", "area_percent_of_strongest": 100, "kinetic_energy_and_motion": "Si 98%"}], "optical_modes_by_where_symmetry_allows_them": {"Raman and infrared": "5A1 + 5E"}, "mean_electronic_permittivity": 9.04}, "ground_state": {"method": "r²SCAN", "program": "dft", "energy_above_hull_meV_per_atom": 61, "magnetic_order": "none"}, "notes_on_the_results": {"notes": ["The line at 476 cm⁻¹ is 77% as strong as the strongest, so the calculation's error could make them change places.", "For the three strongest lines, the sites with at least 15% of the kinetic energy are: Si1 (50%) and Si2 (48%) in the E line at 499 cm⁻¹; Si1 (48%), P1 (25%) and Si2 (20%) in the A1 line at 476 cm⁻¹; Si2 (30%), Si1 (28%), Al2 (21%) and P1 (20%) in the E line at 107 cm⁻¹. An element's sites are numbered in the structure's order.", "With a least direct gap of only 2.25 eV in r²SCAN, the Raman strengths are rough, and in our test a gap of 1.2 eV gave ZnO the wrong strongest line. They grow fast as a gap narrows, so any error in the gap shows in them, and a laser of 2.33 eV that is near the real gap, or above it, gives other strengths, by resonance."]}, "run_times": {"this_property": ["r²SCAN DFPT Γ-point phonons, permittivity and Born charges with their ground state (6 atoms, 121 k-points, further k-points of its own for the field's response): 16 s on 16 vCPUs (AMD EPYC).", "r²SCAN DFPT Raman tensors and χ⁽²⁾ with their ground state (6 atoms, 6×6×6 k-mesh, 13×13×13 k-mesh for the density and further k-points of its own for the field's response): 1.9 min on 16 vCPUs (AMD EPYC).", "Together these used 34 vCPU-minutes."]}}